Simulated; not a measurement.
{"formula": "PtAs2", "space_group": "Pa-3", "property": "the gap and the moments in a hybrid functional", "method": {"name": "a hybrid functional, starting from the crystal as relaxed in r²SCAN", "program": "dft", "settings": {"hybrid": "B3LYP"}, "run_in": "B3LYP", "as_run": ["The DFT code calculated the crystal as relaxed in r²SCAN, with no atom moved, in B3LYP, which has 20% exact exchange at every range, with parameters fitted to molecules."], "in_general": "Bands and any moments are made self-consistent in the hybrid from the ground state's magnetic order, with atoms held and without spin–orbit coupling. The less a crystal screens, the more exact exchange it needs. In our tests against 125 nonmagnetic solids' measured gaps, HSE06 was mostly nearer where PBE0 gave under 5 eV, which averaged 0.5 too wide. PBE0 was nearer above. Beyond 6.5 eV both fell short. The DFT code gives the levels and the moments, and our own scripts find the band edges among them."}, "notes": ["The DFT code calculated the crystal as relaxed in r²SCAN, with no atom moved, in B3LYP, which has 20% exact exchange at every range, with parameters fitted to molecules."], "structure": {"cell": {"a": 6.009}, "sites": [["Pt", "4a", 0, 0, 0], ["As", "8c", 0.384, 0.384, 0.384]], "relaxed_in": "r²SCAN", "starting_structure": "a measured one from the Crystallography Open Database"}, "values": {"band_gap_by_B3LYP_in_eV": 0.84}, "notes_on_the_results": {"notes": ["Band gap (B3LYP): 0.84 eV, indirect, from a point near k = (0.37, 0.37, 0) to R. The least direct gap is 1.61 eV, at R. r²SCAN's own gap is 0.36 eV, and its least direct gap is 1.12 eV. Here k is in the reciprocal axes of the conventional cell."]}, "run_times": {"this_calculation": ["B3LYP single point (12 atoms, 5×5×5 k-mesh): 55 s on 16 vCPUs (AMD EPYC).", "B3LYP single point with band energies (12 atoms, 5×5×5 k-mesh, bands at 3 k-points): 2.2 min on 16 vCPUs (AMD EPYC).", "Together these used 50 vCPU-minutes."]}}